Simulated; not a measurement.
{"formula": "MgTe", "space_group": "P6_3mc", "property": "the band gap in LAK, TASK, mTASK or HLE17, semilocal stand-ins for a hybrid", "method": {"name": "a meta-GGA made for gaps, starting from the crystal as relaxed in r²SCAN+rVV10", "program": "VASP 6.6.1", "settings": {"functional": "HLE17"}, "run_in": "HLE17", "in_general": "Each meta-GGA is self-consistent on the ground state's structure and magnetic order, without spin–orbit coupling. In our tests against measured gaps, mean errors for s–p semiconductors and wide-gap insulators were: TASK +0.1 and −0.5 eV, mTASK +0.4 and +0.5, LAK −0.2 and −2.4, HLE17 −0.3 and −1.7, and r²SCAN −0.6 and −2.5. All were low for oxides with empty d shells, and TASK averaged −0.7 in oxides and fluorides. VASP gives the levels, and our own scripts find the band edges. Any check in GPAW calls Libxc through a wrapper of our own for LAK and HLE17, and makes some of its PAW files afresh.", "caveats": ["HLE17's authors scaled its exchange and correlation empirically, partly to match semiconductors' measured band gaps, and this crystal may have been among those used."]}, "structure": {"cell": {"a": 4.559, "c": 7.426}, "sites": [["Mg", "2b", "1/3", "2/3", 0], ["Te", "2b", "1/3", "2/3", 0.3762]], "relaxed_in": "r²SCAN+rVV10", "starting_structure": "a measured one from the Crystallography Open Database"}, "values": {"band_gap_in_HLE17_in_eV": 3.51, "excess_of_the_least_direct_gap_over_the_band_gap_in_HLE17_in_eV": 0}, "notes_on_the_results": {"notes": ["Band gap in HLE17, by VASP, on the structure that r²SCAN+rVV10 gave: 3.51 eV, direct, at Γ.", "Band gap in r²SCAN+rVV10 itself, by our DFT code in the ground state: 3.16 eV, direct, at Γ."]}, "run_times": {"this_calculation": ["VASP, HLE17 ground state and band-edge search (4 atoms, 75 k-points): 60 s on 16 vCPUs (AMD EPYC)."]}}